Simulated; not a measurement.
{"formula": "Ca3ReO6", "space_group": "P2_1/c", "property": "band gap", "method": {"name": "HSE06, without phonons or spin–orbit coupling", "program": "dft", "known_error": "In our one test on a magnet of a 4d or 5d metal HSE06's gap was about 2 eV wider than the measured one, and in 44 magnetic insulators of 3d metals it missed by 0.7 eV on average."}, "notes": ["Whether the gap is direct is judged in the zone of the magnetic cell, which is twice as large as the crystal's primitive cell and folds its bands.", "Spin–orbit coupling, which is left out, may change this gap.", "An atomic sphere holds only a third to three quarters of a 4d or 5d ion's spin.", "The remaining notes are on the crystal's structure and ground state.", "A real form can lie above another if it is made at high pressure or temperature. DFT can also misrank two forms, as r²SCAN puts rutile above anatase, and hcp Co above bcc.", "The magnetic orders were compared without spin–orbit coupling, which is strong on Re, and can change which is lowest.", "r²SCAN can choose the wrong magnetic order, or give one to a crystal that really has none."], "caution": "Some of these results are doubtful; see the notes after them.", "structure": {"cell": {"a": 5.496, "b": 5.809, "c": 9.677, "beta": 124.21}, "sites": [["Ca", "2a", 0, 0, 0], ["Ca", "4e", 0.2597, 0.0598, 0.7464], ["Re", "2d", 0.5, 0, 0.5], ["O", "4e", 0.1606, 0.0543, 0.2737], ["O", "4e", 0.2641, 0.6701, 0.0464], ["O", "4e", 0.4028, 0.2208, 0.071]], "relaxed_in": "r²SCAN", "starting_structure": "a calculated one from the Materials Project"}, "values": {"band_gap_eV": 1.28, "gap_type": "indirect", "least_direct_gap_eV": 1.33, "band_gap_with_spin_orbit_eV": null, "sizes_of_the_largest_moments_within_atomic_spheres_μB": {"Re": 0.44}}, "ground_state": {"method": "r²SCAN", "program": "dft", "energy_above_hull_meV_per_atom": 6, "band_gap_eV": 0.19, "band_gap_with_spin_orbit_eV": 0.16, "magnetic_order": "antiferromagnetic", "kind_of_order_is_decided_in_this_method": false}, "notes_on_the_results": {"notes": ["HSE06 can hold up moments and open a false gap in a compound of a 4d or 5d metal that is really a metal, as many ruthenates and molybdates are.", "HSE06 with spin–orbit coupling isn't set up here for magnets. The change that the coupling makes in r²SCAN would leave a gap of 1.24 eV, but what it does to this partly filled shell there needn't hold in HSE06.", "The remaining notes are on the crystal's structure and ground state.", "The crystal lies 6 meV per atom above another structure of this formula, one from OQMD in space group R-3.", "The magnetic order is undecided, since the lowest states are too close to rank with confidence.", "The gap depends on the order: in r²SCAN and on the same k-points, another state, with a net moment of 1.0 μB per formula unit, has no gap.", "The ground state's band edges weren't searched for again with spin–orbit coupling, so its gap with that may be too wide."]}, "run_times": {"this_property": ["HSE06 single point with band energies, 2 runs (40 atoms, 18 k-points, spin-polarised): 77 s (bands at 5 k-points) and 83 s (bands at 8 k-points) on 32 vCPUs (AMD EPYC)."]}}